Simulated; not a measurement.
{"formula": "Cs2AgBiBr6", "space_group": "Fm-3m", "property": "the elastic constants, and the bulk, shear and Young's moduli", "method": {"name": "small strains, starting from the crystal as relaxed in SCAN", "program": "VASP 6.6.1", "run_in": "SCAN", "as_run": ["VASP strained the relaxed crystal, in SCAN."], "in_general": "The cell is strained slightly along each independent direction, its atoms are relaxed, and the elastic constants are read from the stresses, in the ground state's own method and magnetic order. The moduli are Hill's means for a dense polycrystal at 0 K. They say how a perfect crystal gives at first, and nothing of when it yields or breaks. Our DFT code, VASP or ABINIT gives the forces and stresses, and our own scripts fit the constants to them. Outside our DFT code they also relax the atoms, and they correct VASP's stress for its cutoff."}, "notes": ["VASP strained the relaxed crystal, in SCAN."], "structure": {"cell": {"a": 11.297}, "sites": [["Cs", "8c", 0.25, 0.25, 0.25], ["Ag", "4a", 0, 0, 0], ["Bi", "4b", 0.5, 0.5, 0.5], ["Br", "24e", 0.2475, 0, 0]], "relaxed_in": "SCAN", "starting_structure": "a calculated one from the Materials Project"}, "values": {"bulk_modulus_in_GPa": 26, "shear_modulus_in_GPa": 10, "Young's_modulus_in_GPa": 27}, "notes_on_the_results": {"notes": ["Elastic constants in GPa (atoms relaxed under strains of about 1%): C₁₁ = 43.7, C₁₂ = 17.0, C₄₄ = 8.2.", "A polycrystal, by Hill's mean: bulk modulus 25.9 GPa, shear modulus 10.0 GPa, Young's modulus 26.6 GPa, Poisson's ratio 0.33."]}, "run_times": {"this_calculation": ["The learned potential PET-OMat, finite-difference Hessian to precondition DFT's relaxation, 3 runs (10 atoms): 8 to 10 s each on 4 vCPUs, summing to 28 s.", "VASP, SCAN relaxation in a fixed cell for the elastic constants, 3 runs (10 atoms, 4×4×4 k-mesh): from 1.7 min (1 step) to 6.4 min (3 steps) on 16 vCPUs, summing to 11 min.", "Together these used 3.1 vCPU-hours."]}}